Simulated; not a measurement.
{"formula": "MoCo10B3", "space_group": "Fm-3m", "property": "orbital make-up of the electronic states", "method": {"name": "r²SCAN, with Löwdin's projections of the states", "program": "our DFT code", "known_error": "In our tests on 61 crystals, our DFT code and VASP agreed within 0.05 eV on a centre and 1 point on a share nine times in ten, but another choice of orbitals often changes a share by 10 to 60% of itself, and typically moves a centre by 0.1 eV, or by 0.3 for an early metal's d and 0.7 for a metal's p."}, "notes": ["Our DFT code projects the states on free atoms' orbitals, made orthogonal by Löwdin's method, and our own script averages over energy, so counts and shares are approximate.", "A shell's centre is the mean energy of the middle 80% of its filled states, over all its element's atoms, and its marks are the means around their 10% and 90% points. Its count includes its share of the bonds, so a formally empty shell has one too.", "Energies are from the Fermi level, and states are counted down to −12 eV, or −17 for Mo 4d and B 2p. A shell may have gaps between its marks, so its centre is a mean and needn't be a level. Weight in a distant band can pull a mark far out, and the centre too.", "Densities of states are of both spins, and are converged to about 5%, except beside narrow peaks and in dips. Those at the Fermi level are averaged over about 0.1 eV, so beside a steep edge they take in its tail.", "The rest of the states lies in shells that aren't named, such as most elements' outer s, or in no orbital, as between the atoms. Most metals' empty p shells aren't projected on, so their neighbours' counts and shares take in part of that weight.", "The remaining notes are on the crystal's structure and ground state.", "r²SCAN puts the magnetic metals Cr, Fe and Co too low in energy beside many of their compounds, so one that has been made can seem unstable, most of all where that element is among its competing phases.", "r²SCAN can give a metal moments that are too large, or that the real one lacks, and can choose the wrong order."], "structure": {"cell": {"a": 10.36}, "sites": [["Mo", "8c", 0.25, 0.25, 0.25], ["Co", "32f", 0.3821, 0.3821, 0.3821], ["Co", "48h", 0, 0.1706, 0.1706], ["B", "24e", 0.2741, 0, 0]], "relaxed_in": "r²SCAN", "starting_structure": "a calculated one from the Alexandria database"}, "values": {"filled_shells": {"Mo 4d": {"electrons_per_atom": 5.3, "centre_eV": -3.4, "lower_mark_eV": -5.5, "upper_mark_eV": -0.9}, "Co 3d": {"electrons_per_atom": 7.8, "centre_eV": -2.59, "lower_mark_eV": -4.9, "upper_mark_eV": -0.7}, "B 2p": {"electrons_per_atom": 2.9, "centre_eV": -4.66, "lower_mark_eV": -6.8, "upper_mark_eV": -2.1}}, "states_at_the_fermi_level_per_eV_per_atom": 0.53, "mean_states_per_eV_per_atom_in_ranges_from_the_fermi_level": {"−1.5 to 0 eV": 1.05, "−0.3 to 0 eV": 0.44, "0 to 0.3 eV": 0.75, "0 to 1.5 eV": 0.82}, "shares_at_the_fermi_level_percent": {"Co 3d": 86, "Mo 4d": 4, "B 2p": 3, "the rest": 7}, "states_at_the_fermi_level_per_eV_per_atom_of_its_element": {"Mo 4d": 0.31, "Co 3d": 0.63, "B 2p": 0.08}}, "ground_state": {"method": "r²SCAN", "program": "our DFT code", "energy_above_hull_meV_per_atom": 65, "magnetic_order": "ferromagnetic"}, "notes_on_the_results": {"notes": ["Within 1.5 eV of the Fermi level the density of states, per eV and atom and averaged over about 0.1 eV, is highest (1.62) at the lower end of that range. Within 1.5 eV of the Fermi level it is lowest (0.34) at +0.40 eV."]}, "run_times": {"this_property": ["Our DFT code, r²SCAN single point with density of states (28 atoms, 6×6×6 k-mesh, 11×11×11 k-mesh for the density of states, spin-polarised): 2.8 min on 16 vCPUs (Intel Xeon)."]}}